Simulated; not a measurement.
{"series": "Core levels of the products of the adsorption of SiI4 on bare silicides and aluminides", "what_changes": "the compound", "about": "These values are gathered from the members' own records, and the series may have further members that aren't given here. A pair of members is compared in the methods that have both. The methods disagree on it if two put it in opposite orders, each by more than any stated margin, and it's otherwise too close to tell if one is within that margin. Signs are counted likewise. A percentage is null where the mean size is within the margin. Agreement between methods doesn't show that they're right.", "quantities": [{"quantity": "Si 2p3/2 binding energy from the Fermi level, in eV", "methods_and_checks": ["Plane-wave PAW DFT in VASP 6.6.1, as the difference of total energies with and without a core hole, corrected on a surface for the hole's periodic images. Each functional takes the same structure, which r²SCAN+rVV10 in our DFT code relaxed, mostly from a learned potential's proposal. Each element's binding energies are tied to one measured line, so the functionals' agreement on their size shows little, and it's their changes between members that test them. The runs have a frozen core, and on our test molecules r²SCAN's 2p shifts of Al, Si, P and S were on average 6 to 7% larger than all-electron PySCF's, by up to 0.6 eV, and some metals' were off by as large a share or more. A small shift whose initial- and final-state parts nearly cancel can be off by a larger one. A member with unlike atoms of an element gives the sort that its note names. Unless the quantity names an element, that atom can be of another element from one member to the next, as the one that binds comes first. Outside metals each face has its own zero, its vacuum level, so a change of binding energy between faces includes that of their potentials, and spectra wouldn't show it as it stands. Members can differ in their site and coverage, and their own records have the known errors."], "members": [{"member": "bare C54-TiSi₂(001)", "note": "2p3/2 of Si, bonded to 2 Si and 2 Ti of the surface; its sort is unchecked against measurements", "r²SCAN": 98.23, "RPBE": 98.34, "PBEsol": 98.53}, {"member": "bare CoSi₂(111), ending in a Si–Co–Si trilayer", "note": "2p3/2 of Si in I2Si, bonded to 2 I, and to Co and Si of the surface; its sort is unchecked against measurements", "r²SCAN": 100.12, "RPBE": 100.13, "PBEsol": 100.25}, {"member": "bare NiSi(010), in the setting Pnma, whose b is the shortest axis", "note": "2p3/2 of Si in I2Si, bonded to 2 I, and to 2 Si of the surface; its sort is unchecked against measurements", "r²SCAN": 100.15, "RPBE": 100.14, "PBEsol": 100.26}, {"member": "bare NiAl(110)", "note": "2p3/2 of Si, bonded to 2 Ni and Al of the surface; its sort is unchecked against measurements", "r²SCAN": 98.58, "RPBE": 98.72, "PBEsol": 98.92}, {"member": "bare RuAl(110)", "note": "2p3/2 of Si in ISi, bonded to I, and to 2 Ru of the surface; its sort is unchecked against measurements", "r²SCAN": 99.56, "RPBE": 99.61, "PBEsol": 99.74}], "agreement": {"margin": 0.1, "all methods": {"on_each_member's_sign": {"agree": 5, "disagree": 0}, "on_each_pair's_order": {"agree": 9, "disagree": 0, "too_close_to_tell": 1}}, "RPBE against r²SCAN": {"on_each_member's_sign": {"agree": 5, "disagree": 0}, "on_each_pair's_order": {"agree": 9, "disagree": 0, "too_close_to_tell": 1}, "mean_difference": 0.06, "mean_absolute_difference_as_percent_of_the_mean_size": 0.1, "mean_absolute_difference_in_changes_between_members_as_percent_of_their_mean_size": 7.4}, "PBEsol against r²SCAN": {"on_each_member's_sign": {"agree": 5, "disagree": 0}, "on_each_pair's_order": {"agree": 9, "disagree": 0, "too_close_to_tell": 1}, "mean_difference": 0.212, "mean_absolute_difference_as_percent_of_the_mean_size": 0.2, "mean_absolute_difference_in_changes_between_members_as_percent_of_their_mean_size": 11.7}}}, {"quantity": "shift from free SiI4's Si bonded to 4 I, in eV", "methods_and_checks": ["Plane-wave PAW DFT in VASP 6.6.1, as the difference of total energies with and without a core hole, corrected on a surface for the hole's periodic images. Each functional takes the same structure, which r²SCAN+rVV10 in our DFT code relaxed, mostly from a learned potential's proposal. Each element's binding energies are tied to one measured line, so the functionals' agreement on their size shows little, and it's their changes between members that test them. The runs have a frozen core, and on our test molecules r²SCAN's 2p shifts of Al, Si, P and S were on average 6 to 7% larger than all-electron PySCF's, by up to 0.6 eV, and some metals' were off by as large a share or more. A small shift whose initial- and final-state parts nearly cancel can be off by a larger one. A member with unlike atoms of an element gives the sort that its note names. Unless the quantity names an element, that atom can be of another element from one member to the next, as the one that binds comes first. Outside metals each face has its own zero, its vacuum level, so a change of binding energy between faces includes that of their potentials, and spectra wouldn't show it as it stands. Members can differ in their site and coverage, and their own records have the known errors."], "members": [{"member": "bare C54-TiSi₂(001)", "note": "2p3/2 of Si, bonded to 2 Si and 2 Ti of the surface; counted from free SiI4's Si bonded to 4 I; its sort is unchecked against measurements", "r²SCAN": -6.8, "RPBE": -6.51, "PBEsol": -6.34}, {"member": "bare CoSi₂(111), ending in a Si–Co–Si trilayer", "note": "2p3/2 of Si in I2Si, bonded to 2 I, and to Co and Si of the surface; counted from free SiI4's Si bonded to 4 I; its sort is unchecked against measurements", "r²SCAN": -3.38, "RPBE": -3.32, "PBEsol": -3.26}, {"member": "bare NiSi(010), in the setting Pnma, whose b is the shortest axis", "note": "2p3/2 of Si in I2Si, bonded to 2 I, and to 2 Si of the surface; counted from free SiI4's Si bonded to 4 I; its sort is unchecked against measurements", "r²SCAN": -3.92, "RPBE": -3.83, "PBEsol": -3.72}, {"member": "bare NiAl(110)", "note": "2p3/2 of Si, bonded to 2 Ni and Al of the surface; counted from free SiI4's Si bonded to 4 I; its sort is unchecked against measurements", "r²SCAN": -5.39, "RPBE": -5.17, "PBEsol": -4.98}, {"member": "bare RuAl(110)", "note": "2p3/2 of Si in ISi, bonded to I, and to 2 Ru of the surface; counted from free SiI4's Si bonded to 4 I; its sort is unchecked against measurements", "r²SCAN": -4.49, "RPBE": -4.32, "PBEsol": -4.17}], "agreement": {"margin": 0.1, "all methods": {"on_each_member's_sign": {"agree": 5, "disagree": 0}, "on_each_pair's_order": {"agree": 10, "disagree": 0}}, "RPBE against r²SCAN": {"on_each_member's_sign": {"agree": 5, "disagree": 0}, "on_each_pair's_order": {"agree": 10, "disagree": 0}, "mean_difference": 0.166, "mean_absolute_difference_as_percent_of_the_mean_size": 3.5, "mean_absolute_difference_in_changes_between_members_as_percent_of_their_mean_size": 7.1}, "PBEsol against r²SCAN": {"on_each_member's_sign": {"agree": 5, "disagree": 0}, "on_each_pair's_order": {"agree": 10, "disagree": 0}, "mean_difference": 0.302, "mean_absolute_difference_as_percent_of_the_mean_size": 6.3, "mean_absolute_difference_in_changes_between_members_as_percent_of_their_mean_size": 10.7}}}, {"quantity": "I 3d5/2 binding energy from the Fermi level, in eV", "methods_and_checks": ["Plane-wave PAW DFT in VASP 6.6.1, as the difference of total energies with and without a core hole, corrected on a surface for the hole's periodic images. Each functional takes the same structure, which r²SCAN+rVV10 in our DFT code relaxed, mostly from a learned potential's proposal. Each element's binding energies are tied to one measured line, so the functionals' agreement on their size shows little, and it's their changes between members that test them. The runs have a frozen core, and on our test molecules r²SCAN's 2p shifts of Al, Si, P and S were on average 6 to 7% larger than all-electron PySCF's, by up to 0.6 eV, and some metals' were off by as large a share or more. A small shift whose initial- and final-state parts nearly cancel can be off by a larger one. A member with unlike atoms of an element gives the sort that its note names. Unless the quantity names an element, that atom can be of another element from one member to the next, as the one that binds comes first. Outside metals each face has its own zero, its vacuum level, so a change of binding energy between faces includes that of their potentials, and spectra wouldn't show it as it stands. Members can differ in their site and coverage, and their own records have the known errors."], "members": [{"member": "bare C54-TiSi₂(001)", "note": "3d5/2 of I, bonded to Ti of the surface; its sort is unchecked against measurements", "r²SCAN": 618.74, "RPBE": 618.83, "PBEsol": 618.87}, {"member": "bare CoSi₂(111), ending in a Si–Co–Si trilayer", "note": "3d5/2 of I, bonded to Si and Co of the surface; its sort is unchecked against measurements", "r²SCAN": 619.51, "RPBE": 619.57, "PBEsol": 619.59}, {"member": "bare NiSi(010), in the setting Pnma, whose b is the shortest axis", "note": "3d5/2 of I, bonded to Si and Ni of the surface; its sort is unchecked against measurements", "r²SCAN": 619.49, "RPBE": 619.54, "PBEsol": 619.55}, {"member": "bare NiAl(110)", "note": "3d5/2 of I, bonded to 2 Ni and Al of the surface; its sort is unchecked against measurements", "r²SCAN": 619.92, "RPBE": 619.95, "PBEsol": 619.95}, {"member": "bare RuAl(110)", "note": "3d5/2 of I, bonded to 2 Ru of the surface; its sort is unchecked against measurements", "r²SCAN": 619.6, "RPBE": 619.66, "PBEsol": 619.67}], "agreement": {"margin": 0.1, "all methods": {"on_each_member's_sign": {"agree": 5, "disagree": 0}, "on_each_pair's_order": {"agree": 8, "disagree": 0, "too_close_to_tell": 2}}, "RPBE against r²SCAN": {"on_each_member's_sign": {"agree": 5, "disagree": 0}, "on_each_pair's_order": {"agree": 8, "disagree": 0, "too_close_to_tell": 2}, "mean_difference": 0.058, "mean_absolute_difference_as_percent_of_the_mean_size": 0.0, "mean_absolute_difference_in_changes_between_members_as_percent_of_their_mean_size": 5.3}, "PBEsol against r²SCAN": {"on_each_member's_sign": {"agree": 5, "disagree": 0}, "on_each_pair's_order": {"agree": 8, "disagree": 0, "too_close_to_tell": 2}, "mean_difference": 0.074, "mean_absolute_difference_as_percent_of_the_mean_size": 0.0, "mean_absolute_difference_in_changes_between_members_as_percent_of_their_mean_size": 8.9}}}, {"quantity": "shift from free SiI4's I bonded to Si, in eV", "methods_and_checks": ["Plane-wave PAW DFT in VASP 6.6.1, as the difference of total energies with and without a core hole, corrected on a surface for the hole's periodic images. Each functional takes the same structure, which r²SCAN+rVV10 in our DFT code relaxed, mostly from a learned potential's proposal. Each element's binding energies are tied to one measured line, so the functionals' agreement on their size shows little, and it's their changes between members that test them. The runs have a frozen core, and on our test molecules r²SCAN's 2p shifts of Al, Si, P and S were on average 6 to 7% larger than all-electron PySCF's, by up to 0.6 eV, and some metals' were off by as large a share or more. A small shift whose initial- and final-state parts nearly cancel can be off by a larger one. A member with unlike atoms of an element gives the sort that its note names. Unless the quantity names an element, that atom can be of another element from one member to the next, as the one that binds comes first. Outside metals each face has its own zero, its vacuum level, so a change of binding energy between faces includes that of their potentials, and spectra wouldn't show it as it stands. Members can differ in their site and coverage, and their own records have the known errors."], "members": [{"member": "bare C54-TiSi₂(001)", "note": "3d5/2 of I, bonded to Ti of the surface; counted from free SiI4's I bonded to Si; its sort is unchecked against measurements", "r²SCAN": -4.02, "RPBE": -3.93, "PBEsol": -3.79}, {"member": "bare CoSi₂(111), ending in a Si–Co–Si trilayer", "note": "3d5/2 of I, bonded to Si and Co of the surface; counted from free SiI4's I bonded to Si; its sort is unchecked against measurements", "r²SCAN": -1.71, "RPBE": -1.79, "PBEsol": -1.72}, {"member": "bare NiSi(010), in the setting Pnma, whose b is the shortest axis", "note": "3d5/2 of I, bonded to Si and Ni of the surface; counted from free SiI4's I bonded to Si; its sort is unchecked against measurements", "r²SCAN": -2.3, "RPBE": -2.34, "PBEsol": -2.22}, {"member": "bare NiAl(110)", "note": "3d5/2 of I, bonded to 2 Ni and Al of the surface; counted from free SiI4's I bonded to Si; its sort is unchecked against measurements", "r²SCAN": -1.77, "RPBE": -1.86, "PBEsol": -1.75}, {"member": "bare RuAl(110)", "note": "3d5/2 of I, bonded to 2 Ru of the surface; counted from free SiI4's I bonded to Si; its sort is unchecked against measurements", "r²SCAN": -2.16, "RPBE": -2.18, "PBEsol": -2.04}], "agreement": {"margin": 0.1, "all methods": {"on_each_member's_sign": {"agree": 5, "disagree": 0}, "on_each_pair's_order": {"agree": 9, "disagree": 0, "too_close_to_tell": 1}}, "RPBE against r²SCAN": {"on_each_member's_sign": {"agree": 5, "disagree": 0}, "on_each_pair's_order": {"agree": 9, "disagree": 0, "too_close_to_tell": 1}, "mean_difference": -0.028, "mean_absolute_difference_as_percent_of_the_mean_size": 2.7, "mean_absolute_difference_in_changes_between_members_as_percent_of_their_mean_size": 8.2}, "PBEsol against r²SCAN": {"on_each_member's_sign": {"agree": 5, "disagree": 0}, "on_each_pair's_order": {"agree": 9, "disagree": 0, "too_close_to_tell": 1}, "mean_difference": 0.088, "mean_absolute_difference_as_percent_of_the_mean_size": 3.8, "mean_absolute_difference_in_changes_between_members_as_percent_of_their_mean_size": 11.3}}}, {"quantity": "shift from the substrate's own line, of a surface atom that the species has changed, in eV", "methods_and_checks": ["Plane-wave PAW DFT in VASP 6.6.1, as the difference of total energies with and without a core hole, corrected on a surface for the hole's periodic images. Each functional takes the same structure, which r²SCAN+rVV10 in our DFT code relaxed, mostly from a learned potential's proposal. Each element's binding energies are tied to one measured line, so the functionals' agreement on their size shows little, and it's their changes between members that test them. The runs have a frozen core, and on our test molecules r²SCAN's 2p shifts of Al, Si, P and S were on average 6 to 7% larger than all-electron PySCF's, by up to 0.6 eV, and some metals' were off by as large a share or more. A small shift whose initial- and final-state parts nearly cancel can be off by a larger one. A member with unlike atoms of an element gives the sort that its note names. Unless the quantity names an element, that atom can be of another element from one member to the next, as the one that binds comes first. Outside metals each face has its own zero, its vacuum level, so a change of binding energy between faces includes that of their potentials, and spectra wouldn't show it as it stands. Members can differ in their site and coverage, and their own records have the known errors."], "members": [{"member": "bare C54-TiSi₂(001)", "note": "2p3/2 of surface Ti bonded to 8 Si, and to I of the species; its sort is unchecked against measurements", "r²SCAN": 0.7, "RPBE": 0.63, "PBEsol": 0.63}, {"member": "bare CoSi₂(111), ending in a Si–Co–Si trilayer", "note": "2p3/2 of surface Co bonded to 7 Si, and to Si of the species; its sort is unchecked against measurements", "r²SCAN": 0.12, "RPBE": 0.1, "PBEsol": 0.1}, {"member": "bare NiSi(010), in the setting Pnma, whose b is the shortest axis", "note": "2p3/2 of surface Ni bonded to 4 Si, and to I of the species; its sort is unchecked against measurements", "r²SCAN": -0.88, "RPBE": -0.85, "PBEsol": -0.84}, {"member": "bare NiAl(110)", "note": "2p3/2 of surface Ni bonded to 6 Al and 4 Ni, and to Si of the species; its sort is unchecked against measurements", "r²SCAN": 0.2, "RPBE": 0.17, "PBEsol": 0.16}, {"member": "bare RuAl(110)", "note": "3d5/2 of surface Ru bonded to 6 Al and 4 Ru, and to Si of the species; its sort is unchecked against measurements", "r²SCAN": 0.16, "RPBE": 0.15, "PBEsol": 0.13}], "agreement": {"margin": 0.1, "all methods": {"on_each_member's_sign": {"agree": 4, "disagree": 0, "too_close_to_tell": 1}, "on_each_pair's_order": {"agree": 7, "disagree": 0, "too_close_to_tell": 3}}, "RPBE against r²SCAN": {"on_each_member's_sign": {"agree": 4, "disagree": 0, "too_close_to_tell": 1}, "on_each_pair's_order": {"agree": 7, "disagree": 0, "too_close_to_tell": 3}, "mean_difference": -0.02, "mean_absolute_difference_as_percent_of_the_mean_size": 7.8, "mean_absolute_difference_in_changes_between_members_as_percent_of_their_mean_size": 6.8}, "PBEsol against r²SCAN": {"on_each_member's_sign": {"agree": 4, "disagree": 0, "too_close_to_tell": 1}, "on_each_pair's_order": {"agree": 7, "disagree": 0, "too_close_to_tell": 3}, "mean_difference": -0.024, "mean_absolute_difference_as_percent_of_the_mean_size": 9.7, "mean_absolute_difference_in_changes_between_members_as_percent_of_their_mean_size": 7.4}}}]}